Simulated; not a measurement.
{"title": "Selective deposition: binding and first reactions of phenol on bare Cu(111)", "notation": "A star marks what is bound to the surface.", "series": [{"series": "Selective deposition: phenol on each surface", "what_changes": "the surface"}, {"series": "Selective deposition: each inhibitor on bare Cu(111)", "what_changes": "the inhibitor"}], "method": {"slab": "The slab was cut from the bulk crystal, with 4 atomic layers. The lowest 2 are held at the bulk's places. For this record DFT relaxed all but the 32 held atoms of the slab's 64 (Cu₆₄), in a periodic cell of 10.07 by 10.07 Å at 120° (0.88 nm²) that is 27.5 Å high.", "dft": "Plane-wave PAW DFT, with a cutoff of 540 eV (around which the plane waves fade out), a 4×4 mesh of k-points shifted from Γ by 0.5 and 0.5 of a step, Gaussian smearing of 0.2 eV and a dipole correction. Each gas is one molecule in a box, at the same cutoff. Structures were converged on r²SCAN+rVV10's own forces, to 0.03 eV/Å unless a doubt says otherwise, by our optimiser, in which a learned potential only chooses the next point. Each energy is then a single point with a search for lower electronic states, magnetic ones included. The values in optB88-vdW, rev-vdW-DF2 and RPBE are such single points on r²SCAN+rVV10's structures, and not those methods' own minima or saddles. RPBE has no dispersion term, so can put a state that dispersion binds, as it does a large adsorbed molecule, far too high. The values on a finer k-mesh are single points on the same structures.", "search_for_poses": "Poses of the whole molecule were proposed by the learned potential PET-MAD-S 1.6.0 and another learned potential, from 240 starts and by brief heating. DFT relaxed 6 of the lowest. The bound state is the lowest that stayed whole, of those and of the reactions' own starts, and a lower one may exist.", "search_for_reactions": "The sorts of reaction were chosen by rule, from the molecule's groups and the face's sites. Each was searched with the potential PET-MAD (PET-MAD-S 1.6, learned from r²SCAN without spin), with D3(BJ) added, from many docked starts at a few sites of each kind and from the lowest poses, by climbing from half-made bonds and by driving them. DFT followed the likeliest paths of the likeliest sorts, going by their tops and by how firmly their products are held. A product is its own path's, and a lower one may lie at another site. A saddle has a negative curvature in DFT, and was followed down on both sides. No barrier was searched for between the gas, the bound state and a path's own start. A lower path, or another reaction altogether, may exist.", "warnings": "The optimiser's points go through the program's interface for dynamics, which can warn of a trajectory's energy whenever the search jumps to an unrelated structure. A real change of electronic state at a given structure shows against its single point, and is then listed as a doubt.", "states": "All of these are r²SCAN+rVV10's, unless a key names another method. An atom's number is its place in the cell, and a bonded neighbour is any atom within about 1.3 times the sum of the covalent radii, which at a saddle can be a mere contact. Energies count from the surface before the step, with any arriving gas far away. An imaginary wavenumber is from DFT's curvature along a direction that the optimiser's model gave, so its size is a lower limit. Where a molecule has no bound empty level, its LUMO is a state of its box. A d band's centre is taken from 10 eV below the Fermi level to 5 eV above. The dipole is the whole cell's, and is positive where its positive end is on top. Lists of vibrations hold the other atoms still, and so can give a smaller imaginary one. Positions are those of the molecule and the atoms that hold it, with the vacuum along +z."}, "known_errors": ["This method's transition states missed our check against measurements: r²SCAN+rVV10 put 18 of 19, mostly of small molecules on silicon and metals, lower against the gas than experiments do, and was off by 0.38 eV on average (76% of their mean size, or 3.7 decades in a rate at 250 °C), and rev-vdW-DF2 by 0.30 eV (59%). A second check judged r²SCAN+rVV10's mean errors by pass marks that we fixed beforehand. Its measurements are mostly of small molecules, and its desorptions mostly of weakly bound ones, near 200 K. The 55 free-energy barriers to desorption from metals were 22% off, mostly too high, which passes, but is no better than guessing one value for all (rev-vdW-DF2 was 30% off, mostly too low, and misses). Without Au and Ag r²SCAN+rVV10's error is 32%, which would miss. The 31 on bare oxides and graphite were 18% off, which passes (rev-vdW-DF2 was 29% off, and misses). The 20 prefactors of desorption were 1.5 decades off, mostly too high, which only just passes, but is no better than guessing one value for all. The 16 free-energy barriers to a first reaction on metals were 26% off, mostly too low, which misses (rev-vdW-DF2 was 26% off, mostly too low, and misses). The 14 free-energy barriers to a layer's decomposition on metals were 51% off, mostly too high, which misses, and is no better than guessing one value for all (rev-vdW-DF2 was 50% off, and misses). The worst was four times too high, in a perfect layer that left its fragments no free site, and 3 more layers gave no value. The 10 chances that a precursor reacts at a collision were 4.2 decades off, too high in 8, which misses, and is no better than guessing one value for all (rev-vdW-DF2 was 4.0 decades off, too high in 8, and misses). About half of those references are our estimates from the dose that saturates a face, whereas the calculation is for its best site. The 12 chances that H₂ or CH₄ reacts at a collision with a metal were 1.6 decades off, too high in 12, which passes (rev-vdW-DF2 was 1.0 decades off, too high in 10, and passes). The 43 full layers' densities were 27% off, which misses. On metals the outcome was right for 42 of 43 molecules that react on heating, and 18 of 27 that leave whole, which misses. Another 5 of its slowest cases hadn't ended. No rate was checked for a precursor of Mo, Ru or Hf, on a native oxide, or for any precursor on a layer.", "In r²SCAN+rVV10, 39 bound states moved by 0.02 eV on average (1% of the binding), and by 0.2 eV at most. The tops of 34 fastest reactions moved by 0.11 eV (11% of the barrier): four were lower by 0.1 to 0.5 eV, and three were higher, the worst by 0.8 and 1.2 eV. Once a slower reaction's top fell by 0.5 eV, which made it the fastest. Both searches share their potentials and their rules for sites, so they can miss the same path.", "Outside the rates, energies are electronic ones, extrapolated to no smearing, with no zero-point, thermal or entropy terms and no spin–orbit coupling. They hold for this slab and coverage, and the slab's size wasn't varied for this case.", "The face is one ideal slab, without steps, defects or impurities other than any that its description names, and it carries one such molecule in each cell.", "These are calculated steps on ideal slabs, and no forecast of whether or where a film grows, even where the methods agree. A rule that we built on such steps called 22 of 50 published cases of selective deposition rightly (44%), where always saying “no selectivity” gets 25."], "binding": {"value": {"quantity": "adsorption energy, which is negative where it binds. With its sign turned it's the barrier to desorption, if none lies in the way of adsorption", "eV": {"r²SCAN+rVV10": -0.96, "optB88-vdW": -0.75, "rev-vdW-DF2": -0.66, "RPBE": 0.65, "r²SCAN+rVV10 on a finer k-mesh": -0.99}, "agreement": "The slab's 3 methods with dispersion agree on the sign, and span 0.30 eV, or 31% of r²SCAN+rVV10's value. RPBE, without dispersion, has the opposite sign to r²SCAN+rVV10."}, "relaxed_poses_above_the_lowest_in_r²SCAN+rVV10_eV": "0.00, 0.00, 0.00, 0.01, 0.01, 0.01. These are the relaxations' own energies, before any search for a lower magnetic state.", "held_by": "no bond or hydrogen bond, going by distances", "shortest_distances_Å": {"its C to the face's Cu": 2.7}, "states": {"the surface alone": {"bonded_neighbours_Å": {"Cu59": "9 Cu at 2.50 to 2.52", "Cu63": "9 Cu at 2.50 to 2.52"}, "bader_charges_e": {"Cu59": -0.03, "Cu63": -0.03}, "work_function_eV": 4.93, "d_band_centres_from_the_fermi_level_eV": {"Cu59": -2.64, "Cu63": -2.64}, "dipole_e_Å": 0.0}, "the free molecule": {"bonded_neighbours_Å": {"O65": "H72 0.96, C66 1.36", "C69": "H75 1.08, C70 1.39, C68 1.39", "C71": "H77 1.09, C70 1.39, C66 1.39"}, "bader_charges_e": {"O65": -1.15, "C69": -0.01, "C71": -0.02}, "homo_lumo_gap_eV": {"r²SCAN+rVV10": 4.66}}, "the bound molecule": {"bonded_neighbours_Å": {"Cu59": "9 Cu at 2.51 to 2.56", "Cu63": "9 Cu at 2.50 to 2.57", "O65": "H72 0.97, C66 1.35", "C69": "H75 1.08, C70 1.39, C68 1.40", "C71": "H77 1.08, C70 1.40, C66 1.40"}, "bader_charges_e": {"Cu59": 0.04, "Cu63": 0.03, "O65": -1.17, "C69": -0.05, "C71": -0.06, "sum over the atoms from the gas": 0.02}, "work_function_eV": 4.11, "dipole_e_Å": 0.4}}, "vibrations": {"method": "r²SCAN+rVV10, harmonic, with imaginary wavenumbers written as negative", "moving_atoms": "C6H6O", "zero_point_energy_less_the_reactants_eV": -0.01, "wavenumbers_per_cm": [3656, 3178, 3171, 3155, 3151, 3141, 1608, 1595, 1508, 1479, 1379, 1357, 1282, 1190, 1180, 1171, 1080, 1030, 1007, 978, 955, 872, 826, 822, 764, 701, 621, 532, 508, 413, 406, 401, 234, 97, 78, 62, 41, 39, 37]}, "positions_Å": "Cu59 -2.55 1.45 12.17; Cu63 0.01 1.44 12.16; O65 1.20 3.46 14.98; C66 0.03 2.79 14.93; C67 -1.14 3.56 14.95; C68 -2.38 2.92 14.93; C69 -2.46 1.52 14.87; C70 -1.29 0.77 14.85; C71 -0.04 1.40 14.86; H72 1.93 2.88 14.73; H73 -1.07 4.64 15.02; H74 -3.29 3.51 14.96; H75 -3.43 1.03 14.89; H76 -1.34 -0.31 14.83; H77 0.87 0.81 14.89"}, "reactions": [{"sort": "scission of its O–H bond", "equation": "phenol → OPh* + H*, by O–H scission", "reacting_bonds": {"where_the_path's_search_began": "with the molecule's H brought to a Cu atom bonded to nine Cu, and its O to a Cu atom bonded to nine Cu", "bonds_to_break": ["O65–H72"], "pairs_that_the_search_drew_together": ["H72–Cu60", "O65–Cu59"]}, "outcome": "One saddle was found on the path.", "values": [{"quantity": "barrier, from the bound molecule to the highest saddle", "eV": {"r²SCAN+rVV10": 0.75, "optB88-vdW": 1.02, "rev-vdW-DF2": 0.88, "RPBE": 1.27, "r²SCAN+rVV10 on a finer k-mesh": 0.72}, "agreement": "The slab's 3 methods with dispersion span 0.27 eV, or 36% of r²SCAN+rVV10's value."}, {"quantity": "energy of the highest saddle, from the reactants apart", "eV": {"r²SCAN+rVV10": -0.21, "optB88-vdW": 0.27, "rev-vdW-DF2": 0.23, "RPBE": 1.92, "r²SCAN+rVV10 on a finer k-mesh": -0.27}, "agreement": "The slab's 3 methods with dispersion disagree on the sign, and span 0.48 eV, or 229% of r²SCAN+rVV10's value. RPBE, without dispersion, has the opposite sign to r²SCAN+rVV10."}, {"quantity": "reaction energy with all the products on the surface, from the reactants apart", "eV": {"r²SCAN+rVV10": -1.12, "optB88-vdW": -0.45, "rev-vdW-DF2": -0.47, "RPBE": 1.27, "r²SCAN+rVV10 on a finer k-mesh": -1.16}, "agreement": "The slab's 3 methods with dispersion agree on the sign, and span 0.67 eV, or 60% of r²SCAN+rVV10's value. RPBE, without dispersion, has the opposite sign to r²SCAN+rVV10."}], "states": [{"state": "the path's start", "is": "a minimum", "energy_eV": -0.96, "lengths_Å": {"O65–H72": 0.97, "H72–Cu60": 3.29, "O65–Cu59": 2.86}, "bonded_neighbours_Å": {"Cu59": "9 Cu at 2.49 to 2.54", "Cu60": "9 Cu at 2.50 to 2.52", "O65": "H72 0.97, C66 1.35", "H72": "O65 0.97"}, "bader_charges_e": {"Cu59": 0.01, "Cu60": -0.06, "O65": -1.17, "H72": 0.58, "sum over the atoms from the gas": 0.02}, "work_function_eV": 4.14, "dipole_e_Å": 0.39}, {"state": "the saddle", "is": "a saddle", "energy_eV": -0.21, "lengths_Å": {"O65–H72": 1.42, "H72–Cu60": 2.12, "O65–Cu59": 2.42}, "imaginary_wavenumber_per_cm": 1250, "bonded_neighbours_Å": {"Cu59": "H72 1.85, 9 Cu at 2.47 to 2.60", "Cu60": "9 Cu at 2.47 to 2.55", "O65": "C66 1.30", "H72": "Cu59 1.85, Cu64 1.85"}, "bader_charges_e": {"Cu59": 0.11, "Cu60": 0.03, "O65": -1.14, "H72": 0.09, "sum over the atoms from the gas": -0.46}, "work_function_eV": 4.25, "dipole_e_Å": 0.34, "other_bonds_since_the_reactants": "Cu58–C67, Cu62–C69, Cu63–C71 and Cu64–H72 formed"}, {"state": "the path's end", "is": "a minimum", "energy_eV": -1.12, "lengths_Å": {"O65–H72": 3.94, "H72–Cu60": 1.73, "O65–Cu59": 3.21}, "bonded_neighbours_Å": {"Cu59": "H72 1.73, 9 Cu at 2.45 to 2.56", "Cu60": "H72 1.73, 9 Cu at 2.45 to 2.55", "O65": "C66 1.29, Cu54 2.00", "H72": "Cu60 1.73, Cu59 1.73, Cu64 1.74"}, "bader_charges_e": {"Cu59": 0.11, "Cu60": 0.08, "O65": -1.21, "H72": -0.31, "sum over the atoms from the gas": -0.92}, "work_function_eV": 4.24, "dipole_e_Å": 0.35, "other_bonds_since_the_reactants": "Cu53–C67, Cu54–O65, Cu57–C69, Cu58–C71, Cu59–H72 and Cu64–H72 formed"}], "vibrations_at_its_top": {"method": "r²SCAN+rVV10, harmonic, with imaginary wavenumbers written as negative", "moving_atoms": "C6H6O", "zero_point_energy_less_the_reactants_eV": -0.25, "wavenumbers_per_cm": [3166, 3158, 3156, 3137, 3120, 1541, 1508, 1474, 1429, 1347, 1326, 1275, 1156, 1154, 1051, 1001, 991, 943, 923, 916, 837, 819, 804, 762, 711, 644, 599, 522, 509, 441, 407, 278, 178, 166, 123, 85, 63, 61, -1255]}, "positions_Å": {"the saddle": "Cu58 8.76 -0.76 12.22; Cu59 7.50 1.48 12.11; Cu60 6.30 3.64 12.18; Cu62 11.36 -0.75 12.22; Cu63 10.10 1.53 12.18; Cu64 8.77 3.66 12.15; O65 7.74 1.83 14.50; C66 8.78 1.05 14.48; C67 8.63 -0.37 14.48; C68 9.75 -1.21 14.53; C69 11.06 -0.69 14.51; C70 11.22 0.71 14.48; C71 10.11 1.58 14.42; H72 7.77 2.75 13.42; H73 7.63 -0.77 14.65; H74 9.61 -2.28 14.68; H75 11.91 -1.33 14.70; H76 12.22 1.13 14.59; H77 10.25 2.64 14.60", "the path's end": "Cu53 7.52 -2.96 12.18; Cu54 6.21 -0.68 12.23; Cu57 5.09 5.78 12.21; Cu58 8.85 -0.68 12.17; Cu59 7.54 1.50 12.16; Cu60 6.31 3.62 12.16; Cu64 8.80 3.64 12.19; O65 6.44 -0.70 14.22; C66 7.53 -1.38 14.32; C67 7.53 -2.82 14.38; C68 8.73 -3.54 14.51; C69 9.97 -2.88 14.52; C70 10.00 -1.48 14.50; C71 8.82 -0.73 14.38; H72 7.54 2.92 13.15; H73 6.57 -3.30 14.56; H74 8.69 -4.61 14.67; H75 10.88 -3.44 14.72; H76 10.94 -0.96 14.66; H77 8.83 0.35 14.56"}}, {"sort": "scission of one of its C–H bonds", "equation": "phenol → C₆H₅O* + H*, by C–H scission", "reacting_bonds": {"where_the_path's_search_began": "at a C bonded to two C and one H, over one Cu atom", "bonds_to_break": ["C67–H73"], "pairs_that_the_search_drew_together": ["H73–Cu61", "C67–Cu61"]}, "outcome": "One saddle was found on the path.", "values": [{"quantity": "barrier, from the bound molecule to the highest saddle", "eV": {"r²SCAN+rVV10": 1.5, "optB88-vdW": 1.61, "rev-vdW-DF2": 1.51, "RPBE": 1.32, "r²SCAN+rVV10 on a finer k-mesh": 1.48}, "agreement": "The slab's 3 methods with dispersion span 0.11 eV, or 7% of r²SCAN+rVV10's value."}, {"quantity": "energy of the highest saddle, from the reactants apart", "eV": {"r²SCAN+rVV10": 0.54, "optB88-vdW": 0.86, "rev-vdW-DF2": 0.85, "RPBE": 1.96, "r²SCAN+rVV10 on a finer k-mesh": 0.5}, "agreement": "The slab's 3 methods with dispersion agree on the sign, and span 0.32 eV, or 59% of r²SCAN+rVV10's value. RPBE, without dispersion, has the same sign as r²SCAN+rVV10."}, {"quantity": "reaction energy with all the products on the surface, from the reactants apart", "eV": {"r²SCAN+rVV10": -0.26, "optB88-vdW": 0.17, "rev-vdW-DF2": 0.18, "RPBE": 1.38, "r²SCAN+rVV10 on a finer k-mesh": -0.28}, "agreement": "The slab's 3 methods with dispersion disagree on the sign, and span 0.44 eV, or 169% of r²SCAN+rVV10's value. RPBE, without dispersion, has the opposite sign to r²SCAN+rVV10."}], "states": [{"state": "the saddle", "is": "a saddle", "energy_eV": 0.54, "lengths_Å": {"C67–H73": 1.66, "H73–Cu61": 1.64, "C67–Cu61": 2.02}, "imaginary_wavenumber_per_cm": 966, "bonded_neighbours_Å": {"Cu61": "H73 1.64, C67 2.02, 9 Cu at 2.52 to 2.61", "C67": "C66 1.40, C68 1.40, Cu61 2.02", "H73": "Cu61 1.64"}, "bader_charges_e": {"Cu61": 0.17, "C67": -0.19, "H73": -0.09, "sum over the atoms from the gas": -0.34}, "work_function_eV": 3.81, "dipole_e_Å": 0.55, "other_bonds_since_the_reactants": "Cu49–O65 formed"}, {"state": "the path's end", "is": "a minimum", "energy_eV": -0.26, "lengths_Å": {"C67–H73": 3.02, "H73–Cu61": 1.75, "C67–Cu61": 2.15}, "bonded_neighbours_Å": {"Cu61": "H73 1.75, C67 2.15, 9 Cu at 2.46 to 2.71", "C67": "C66 1.41, C68 1.41, Cu50 2.09, Cu61 2.15", "H73": "Cu60 1.71, Cu64 1.71, Cu61 1.75"}, "bader_charges_e": {"Cu61": 0.23, "C67": -0.27, "H73": -0.3, "sum over the atoms from the gas": -0.7}, "work_function_eV": 3.79, "dipole_e_Å": 0.56, "other_bonds_since_the_reactants": "Cu49–O65, Cu50–C67, Cu60–H73 and Cu64–H73 formed"}]}], "rates": {"about": "Rates are by transition-state theory, from each named method's energies on r²SCAN+rVV10's structures, with a value for each temperature. The spread is the range of the methods' logarithms. rev-vdW-DF2 and optB88-vdW are close kin, so their agreement shows little. Gases are ideal, with their translation, rigid rotation, symmetry number and spin. Calculated vibrations are r²SCAN+rVV10's harmonic ones, of the whole molecule and of the surface's light atoms that it engages. A small imaginary one counts as real, and any under 50 cm⁻¹ is raised to that. Estimated vibrations come from a rule of ours, which turns a gas's rigid motions into soft vibrations and is fitted to calculated ones, so their prefactors are only typical ones. On 919 calculated states, most of them outside that fit, it misses the free energy's thermal part by 12% on average (about 13-fold in a rate at 280 °C), and by far more with bulky ligands, so it's shifted to match a like calculated state where there is one. Every site is taken to cover 0.2 nm², to match the calculated one, to ignore its neighbours and to trap each molecule that strikes it while it's empty. Desorption follows from that by detailed balance. “At once” marks a constant over kT/h, about 10¹³ s⁻¹, where this theory fails and no spread is given. A reaction's rate is how fast an unreacted site is converted for good, if that were its only reaction. A product can fall back until its by-product leaves, or until a further step uses it up, which is assumed to take a second. Only the time that a site spends unreacted is counted, so a rate can exceed that step's. An H atom that splits off an arriving molecule on a metal is assumed not to return. The rate includes the wait for a molecule, so it can't exceed the collisions, and methods that all reach that limit may still differ on the barrier. Tunnelling, other conformers and a weakly bound molecule's free gliding are left out, so the spread isn't the whole error. These are single steps on an ideal face, and not rates of growth.", "celsius": [150, 250, 350, 450], "gas_pressure_Pa": 10, "log10_collisions_with_a_site_per_second": [4.4, 4.4, 4.3, 4.3], "the_whole_molecule": {"vibrations": "calculated", "entropy_of_adsorption_J_per_mol_K_at_250_C_and_1_bar": -158, "desorption": {"log10_prefactor_per_second_at_250_C": 16.4, "arrhenius_activation_energy_eV_at_250_C": {"r²SCAN+rVV10": 0.87, "rev-vdW-DF2": 0.57, "optB88-vdW": 0.66}, "log10_rate_constant_per_second": {"r²SCAN+rVV10": [6.0, 8.0, 9.3, 10.3], "rev-vdW-DF2": [9.6, 10.9, 11.8, 12.4], "optB88-vdW": [8.5, 10.0, 11.0, 11.7], "spread": [3.6, 2.9, 2.5, 2.1]}}, "log10_share_of_sites_taken_if_it_did_not_react": {"r²SCAN+rVV10": [-1.6, -3.6, -5.0, -6.0], "rev-vdW-DF2": [-5.2, -6.6, -7.5, -8.1], "optB88-vdW": [-4.1, -5.6, -6.7, -7.4], "spread": [3.6, 3.0, 2.5, 2.1]}}, "reactions": [{"equation": "phenol → OPh* + H*, by O–H scission", "note": "By r²SCAN+rVV10 at 150 °C its H could return within a second, so its rate holds only if that H is carried off.", "vibrations": "calculated", "over_its_transition_state_from_the_bound_molecule": {"log10_prefactor_per_second_at_250_C": 12.1, "arrhenius_activation_energy_eV_at_250_C": {"r²SCAN+rVV10": 0.53, "rev-vdW-DF2": 0.67, "optB88-vdW": 0.8}, "log10_rate_constant_per_second": {"r²SCAN+rVV10": [5.7, 6.9, 7.8, 8.4], "rev-vdW-DF2": [4.1, 5.6, 6.7, 7.4], "optB88-vdW": [2.5, 4.3, 5.6, 6.5], "spread": [3.2, 2.6, 2.2, 1.9]}}, "log10_reverse_rate_constant_per_second": {"r²SCAN+rVV10": [2.9, 4.9, 6.2, 7.2], "rev-vdW-DF2": [5.4, 6.9, 7.9, 8.7], "optB88-vdW": [5.1, 6.7, 7.7, 8.5], "spread": [2.5, 2.0, 1.7, 1.5]}, "log10_chance_that_a_colliding_molecule_reacts_before_it_leaves": {"r²SCAN+rVV10": [-0.4, -1.1, -1.6, -1.9], "rev-vdW-DF2": [-5.5, -5.3, -5.1, -5.0], "optB88-vdW": [-6.0, -5.7, -5.5, -5.2], "spread": [5.6, 4.6, 3.9, 3.3]}, "log10_rate_per_site_per_second_if_it_were_the_only_reaction": {"r²SCAN+rVV10": [4.0, 3.3, 2.8, 2.4], "rev-vdW-DF2": [-1.1, -0.9, -0.8, -0.7], "optB88-vdW": [-1.5, -1.3, -1.1, -0.9], "spread": [5.5, 4.6, 3.9, 3.3]}}, {"equation": "phenol → C₆H₅O* + H*, by C–H scission", "note": "By r²SCAN+rVV10 at 150 °C its H could return within a second, so its rate holds only if that H is carried off.", "vibrations": "calculated and estimated", "over_its_transition_state_from_the_bound_molecule": {"log10_prefactor_per_second_at_250_C": 12.1, "log10_rate_constant_per_second": {"r²SCAN+rVV10": [-3.2, -0.3, 1.7, 3.1], "rev-vdW-DF2": [-3.3, -0.4, 1.6, 3.1], "optB88-vdW": [-4.5, -1.3, 0.8, 2.4], "spread": [1.3, 1.0, 0.9, 0.7]}}, "log10_rate_per_site_per_second_if_it_were_the_only_reaction": {"r²SCAN+rVV10": [-4.8, -3.9, -3.3, -2.8], "rev-vdW-DF2": [-8.5, -7.0, -5.8, -5.0], "optB88-vdW": [-8.5, -7.0, -5.9, -5.0], "spread": [3.7, 3.1, 2.6, 2.2]}}]}, "run_times": ["placing of the adsorbate's starts, by geometry alone: 4 s on 4 vCPUs (AMD EPYC).", "relaxations with a learned potential, and not DFT, 2 runs (77 atoms): 2 to 35 s each on one shared H100.", "anneals by molecular dynamics, and relaxations with a learned potential, and not DFT, 3 runs (77 atoms): 29 to 34 s each on one shared H100.", "search for poses with the learned potential PET-MAD-S 1.6.0 and D3 (77 atoms): 1,029 s on 16 vCPUs (Intel Xeon).", "r²SCAN+rVV10 relaxation, with the learned potential PET-MAD choosing the steps, 9 runs (64 to 77 atoms): 85 to 775 s each on 16 vCPUs (AMD EPYC, Intel Xeon).", "r²SCAN+rVV10 single point, with a search for lower electronic states, 10 runs (64 to 77 atoms): 722 to 3,376 s each on 16 vCPUs (AMD EPYC, Intel Xeon).", "r²SCAN+rVV10 relaxation of a molecule in the DFT code, with the learned potential PET-MAD choosing the steps (13 atoms): 22 s on 8 vCPUs (AMD EPYC).", "r²SCAN+rVV10 single point of a molecule in the DFT code, with a search for lower electronic states, 2 runs (13 atoms): 31 to 225 s each on 8 vCPUs (AMD EPYC, Intel Xeon).", "search for the step's paths with the learned potential PET-MAD and D3(BJ), 2 runs (77 atoms): 1,019 to 1,515 s each on 16 vCPUs (AMD EPYC, Intel Xeon).", "r²SCAN+rVV10 search for saddles and their ends in the DFT code, with the learned potential PET-MAD choosing the steps, 2 runs (77 atoms): 1,988 to 5,362 s each on 32 vCPUs (AMD EPYC, Intel Xeon).", "rev-vdW-DF2 single point of a molecule in the DFT code, with a search for lower electronic states (13 atoms): 19 s on 8 vCPUs (AMD EPYC).", "optB88-vdW single point of a molecule in the DFT code, with a search for lower electronic states (13 atoms): 19 s on 8 vCPUs (AMD EPYC).", "RPBE single point of a molecule in the DFT code, with a search for lower electronic states (13 atoms): 12 s on 8 vCPUs (AMD EPYC).", "rev-vdW-DF2 single point, with a search for lower electronic states, 2 runs (64 to 77 atoms): 259 to 533 s each on 16 vCPUs (AMD EPYC, Intel Xeon).", "optB88-vdW single point, with a search for lower electronic states, 2 runs (64 to 77 atoms): 250 to 495 s each on 16 vCPUs (AMD EPYC).", "RPBE single point, with a search for lower electronic states, 2 runs (64 to 77 atoms): 344 to 422 s each on 16 vCPUs (AMD EPYC, Intel Xeon).", "r²SCAN+rVV10 single point, with a search for lower electronic states, 2 runs (64 to 77 atoms): 842 to 1,101 s each on 32 vCPUs (AMD EPYC, Intel Xeon).", "rev-vdW-DF2 single points on 3 structures in the DFT code, with a search for lower electronic states, 2 runs (77 atoms): 1,222 to 1,581 s each on 16 vCPUs (AMD EPYC, Intel Xeon).", "optB88-vdW single points on 3 structures in the DFT code, with a search for lower electronic states, 2 runs (77 atoms): 1,235 to 1,243 s each on 16 vCPUs (AMD EPYC).", "RPBE single points on 3 structures in the DFT code, with a search for lower electronic states, 2 runs (77 atoms): 1,254 to 5,260 s each on 16 vCPUs (AMD EPYC, Intel Xeon).", "r²SCAN+rVV10 single points on 3 structures in the DFT code, with a search for lower electronic states, 2 runs (77 atoms): 4,518 to 9,573 s each on 32 vCPUs (Intel Xeon).", "r²SCAN+rVV10 force constants by finite differences in the DFT code, 3 runs (77 atoms): 3,832 to 11,426 s each on 16 vCPUs (AMD EPYC, Intel Xeon).", "r²SCAN+rVV10 force constants by finite differences in the DFT code (13 atoms): 401 s on 8 vCPUs (AMD EPYC)."]}